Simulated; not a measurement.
{"formula": "Li2BeF4", "space_group": "R-3", "property": "relaxed structure and ground state", "method": {"name": "r²SCAN", "program": "VASP 6.6.1", "in_general": "The crystal is relaxed with density functional theory in VASP, a plane-wave PAW code, using r²SCAN, a meta-GGA functional, with spin. DFT starts from a learned potential's guess (PET-MAD or PET-OMat) where that lies near the starting structure, and from the starting structure too where the guess goes far. A few collinear magnetic orders are tried wherever a moment survives, and the relaxation keeps the starting symmetry unless such an order lowers it. All this is at 0 K, for perfectly ordered crystals, without zero-point energy, spin–orbit coupling, a Hubbard U or long-range dispersion forces. VASP gives the energies, forces and stresses, and our own optimiser moves the atoms and the cell, with the stress corrected for the finite cutoff."}, "structure": {"cell": {"a": 13.287, "c": 8.863}, "sites": [["Li", "18f", 0.0163, 0.2081, 0.0851], ["Li", "18f", 0.0208, 0.2144, 0.4182], ["Be", "18f", 0.0155, 0.212, 0.7505], ["F", "18f", 0.0051, 0.3232, 0.7507], ["F", "18f", 0.0763, 0.2051, 0.8965], ["F", "18f", 0.0824, 0.2096, 0.6067], ["F", "18f", 0.1051, 0.2154, 0.2516]], "relaxed_in": "r²SCAN", "starting_structure": "a measured one from the Crystallography Open Database", "before_relaxation": {"space_group": "R-3", "cell": {"a": 13.29, "c": 8.91}, "sites": [["Li", "18f", 0.0163, 0.2073, 0.0849], ["Li", "18f", 0.0215, 0.2154, 0.4184], ["Be", "18f", 0.0155, 0.2117, 0.7507], ["F", "18f", 0.0059, 0.3232, 0.7514], ["F", "18f", 0.075, 0.2035, 0.8959], ["F", "18f", 0.0818, 0.2092, 0.6077], ["F", "18f", 0.1058, 0.2163, 0.2519]]}}, "values": {"volume_Å3_per_atom": 10.75, "density_g_per_cm3": 2.18, "formation_energy_eV_per_atom": -3.337, "cohesive_energy_eV_per_atom": 4.81, "band_gap_eV": 8.57, "least_direct_gap_eV": 8.57, "magnetic_order": "none"}, "measured": ["Measured at an unlisted temperature: a = 13.290 Å and c = 8.910 Å (Burns and Gordon, Acta Crystallographica 20, 135, 1966; COD 2310361). The relaxed volume is 0.6% smaller. In the measured cell, the relaxed fractional coordinates put every atom within 0.02 Å of its measured place."], "notes_on_the_results": {"notes": ["Relaxed Li₂BeF₄: space group R-3, 42 atoms in the primitive cell, 10.75 Å³ per atom, 2.18 g/cm³", "Neighbours: Li1 and Li2 have 4 F at 1.84 to 1.88 Å [LiF₄ tetrahedron, angles 104 to 117°]. Be has 4 F (2 at 1.55 and 2 at 1.56 Å) [BeF₄ tetrahedron]. F1, F2, F3 and F4 have 1 Be at 1.55 to 1.56 Å and 2 Li at 1.84 to 1.88 Å. The shortest Li–Be distance is 2.95 Å, Li–Li 2.95 Å and Be–Be 3.97 Å.", "Formation energy: −3.337 eV per atom, from bcc Li (space group Im-3m), hcp Be (space group P6_3/mmc) and F₂ molecules.", "Cohesive energy: 4.81 eV per atom, from free atoms. The elements' own are Li 1.58, Be 3.80, F 0.84.", "Magnetism: no moments survive from a start with parallel spins.", "Band gap (r²SCAN): 8.57 eV, direct, at Γ. The valence bands are as high at a point near k = (0.07, 0, 0.27), to within 0.01 eV. Here k is in the reciprocal axes of the conventional cell."]}, "run_times": {"this_calculation": ["The learned potential PET-MAD, first guess at the structure, which DFT may not use (42 atoms): 11 s on 4 vCPUs (AMD EPYC).", "VASP, r²SCAN single point, 2 runs (42 atoms): 6.7 min (3×3×3 k-mesh, spin-polarised, light settings) and 7.7 min (54 k-points) on 16 vCPUs (AMD EPYC).", "The learned potential PET-OMat, finite-difference Hessian to precondition DFT's relaxation (42 atoms): 13 s on 4 vCPUs (AMD EPYC).", "VASP, r²SCAN relaxation (42 atoms, 3×3×3 k-mesh, 3 steps): 14 min on 16 vCPUs (AMD EPYC).", "VASP, r²SCAN single point with band energies (42 atoms, 3×3×3 k-mesh, bands at 69 k-points): 20 min on 16 vCPUs (AMD EPYC).", "Together these used 13 vCPU-hours."]}}